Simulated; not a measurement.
{"film": "amorphous In–Ga oxide (In:Ga = 1:5)", "defect": "an oxygen vacancy", "method": "Plane-wave PAW DFT in VASP 6.6.1, with the potentials In_d, Ga_d_GW, Zn, O and H, at 450 eV, in a periodic amorphous cell of about 72 metal atoms, made self-consistent at the one k-point (¼, ¼, ¼). Each run begins with a rough one in PBEsol, which in a charged cell gives a BRMIX warning, as it starts from neutral atoms. Every run is a single point at a structure that r²SCAN relaxed in our DFT code, in a cell that a learned potential had quenched. A defect's structure is a minimum from a search about one site. It needn't be the lowest there, nor its charge the stable one. The cell has one defect for about 100 O, and a uniform background cancels any charge. Its O are matched to the perfect film's by the least movement, which also names any vacant site, and a distance from the defect is from the nearest of that site and its H. r²SCAN and LAK are meta-GGAs, and HSE06 is a screened hybrid. A shift is a core electron's binding energy, as XPS sees it, less its element's mean in the perfect cell. An initial-state shift has no hole, and is that of the depth of r²SCAN's 1s level, for the metals too. A shift with the hole comes from the cost in total energy of taking an electron from one atom's O 1s, In 3d, Ga 2p or Zn 2p shell and out of the cell, while the valence electrons relax, without spin, and the atoms and the other core electrons are held. That cost less the 1s level's depth is set against its mean over eight O, or two atoms of that metal, drawn at random from the perfect cell, and the difference is added to the initial-state shift. A defect's cell is aligned with the perfect one on the levels of the half of the atoms that lie furthest from the defect. The atoms described are any hydroxyl's O, the nearest metal to any H on metal and, where electrons are trapped, the nearby metal or pair of metals whose spheres gain most s electrons in r²SCAN. Beside an H, those must also match the metals that hold the electrons in our DFT code. If that leaves no O or no metal, the most changed one is added, which is that within 4 Å whose 1s level the defect moves most, up or down. In, Ga and Zn count as bonded to O within 2.65, 2.35 and 2.5 Å, and to H within 2.45, 2.2 and 2.25, and H to O within 1.3.", "film's_making": "The film is modelled by 8 cubic, periodic and stoichiometric cells of 180 atoms, with no surface and no hydrogen of their own. A learned potential cooled each from a melt, at 10 K/ps from 1,900 to 700 K, at no pressure. r²SCAN relaxed the cells to zero pressure, though a cube keeps a shear stress of about 1 GPa, and aged them: it put a vacancy (neutral, and +2) or a proton at each O, or a hydride beside each metal atom, relaxed, undid that and relaxed again, and kept any form that was over 0.04 eV lower with no O–O or metal–metal bond. A wider search can still find lower ones. A sputtered or ALD film isn't made so, and its structure may differ.", "known_errors": "An initial-state shift can have the wrong sign beside a defect: in our first 450 or so defects, r²SCAN's hole added 0.4 to 1.0 eV at a hydroxyl, and took 0.3 to 1.0 eV from a metal with trapped electrons, 0.2 ± 0.1 from a hydride's metal and 0.1 ± 0.2 from an O beside a vacancy. Beside a charged defect that was alone, with no free carriers, the shifts would be roughly 0.2 eV higher for each positive charge and lower for each negative one, which can be 100% of them, and that isn't added. The few drawn atoms leave the zero of the shifts with a hole unsure by about 0.04 eV, or 8% of a shift of 0.5 eV. In five defects' cells, a cutoff of 600 eV or four k-points moved r²SCAN's shifts by at most 0.01 eV, or 2% of their mean size. Between gases, such shifts were within about 5% of those of PySCF with all electrons, though each metal had only two or three gases. No larger cell was tried, and no second code has repeated a film.", "lab_check": "Against hydroxyls' measured O 1s shifts in eight crystalline hydroxides and oxyhydroxides, r²SCAN's were 14% (0.16 eV) off on average, mostly too small, which passes our bar of 25%. LAK's and HSE06's were 12% off. In amorphous InGaZnO₄, ZnGa₂O₄ and ZnAl₂O₄, seven separations of O 1s from a metal's line, less the same in that metal's own oxide, were 92% (0.23 eV) off in r²SCAN, which misses that bar, though the sources themselves scatter by 0.1 to 0.3 eV. The shifts of metal–metal bonds in GaSe and InSe had the right sign and were 33% too small, but are too few for a test. No shift at a vacancy or a hydride was checked.", "series": "XPS shifts: oxygen vacancies in amorphous In–Ga oxide (In:Ga = 1:5)", "cell": {"name": "cell 4, site 110", "atoms_with_no_defect": "In12 Ga60 O108", "side_Å": 13.06, "film's_density_g/cm³": 5.5}, "charge": "+2", "metals_about_the_vacant_site_in_the_perfect_film": "Ga3", "atoms_within_4_Å_of_the_defect_or_described_below,_by_their_numbers_in_this_cell,_xyz_in_Å": "the vacant site: 0.00 0.00 0.00; O 128: 1.41 1.12 -0.79; Ga 58: 2.09 -0.35 0.13; Ga 43: -0.10 2.12 -0.86; O 125: 1.41 -1.62 -1.02; O 152: 1.71 -0.01 1.90; Ga 55: 0.11 -0.49 2.61; Ga 56: -0.20 -1.94 -1.84; O 87: -1.51 -1.07 1.95; O 174: -1.96 -1.55 -1.42; O 94: -2.20 1.65 0.86; O 176: -1.74 1.73 -1.84; O 173: 0.19 2.38 2.31; O 110: -0.28 -1.19 -3.47; O 115: 0.46 -2.29 2.93; O 133: -0.29 3.75 -0.08; Ga 25: -1.12 -2.98 2.07; Ga 16: -3.07 2.24 -0.62; In 2: -2.25 -0.19 -3.12; Ga 33: -1.62 2.69 2.28; O 98: 0.63 2.91 -2.50; O 109: 2.66 -2.73 0.88; In 10: -3.24 0.22 2.19; O 83: 3.89 -0.28 0.58; Ga 52: -3.37 -2.07 -0.31", "atoms": [{"line": "O 1s of atom 125", "is": "the most changed O within 4 Å", "neighbours_(and_how_many_O_each_metal_has)": "Ga at 1.84 Å (4 O), Ga at 1.84 Å (4 O), Ga at 1.96 Å (5 O)", "from_the_defect_Å": 2.37, "in_the_perfect_film": "Ga at 1.87 Å (5 O), Ga at 1.96 Å (5 O), Ga at 1.99 Å (5 O)", "moved_from_there_Å": 0.54, "initial-state_shift_in_r²SCAN_eV": 0.49, "of_which_the_change_from_the_perfect_film_eV": 1.16, "shift_with_the_hole_eV": {"r²SCAN": 0.56, "LAK": 0.58, "HSE06": 0.58}}, {"line": "Ga 2p of atom 56", "is": "the most changed metal within 4 Å", "neighbours": "O at 1.80, 1.84, 1.84 and 1.85 Å; nearest metal Ga at 2.90 Å", "from_the_defect_Å": 2.68, "in_the_perfect_film": "O at 1.87, 1.91, 1.94, 1.98 and 1.99 Å; nearest metal Ga at 2.90 Å", "moved_from_there_Å": 0.71, "initial-state_shift_in_r²SCAN_eV": 0.36, "of_which_the_change_from_the_perfect_film_eV": 0.78, "shift_with_the_hole_eV": {"r²SCAN": 0.37, "LAK": 0.36, "HSE06": 0.39}}], "other_atoms_within_4_Å": {"columns": "the atom (and its neighbours), its distance from the defect in Å, its initial-state shift in r²SCAN, and the change in that from the perfect film, in eV", "rows": ["O 128 (InGa2) 1.97 0.41 0.79", "Ga 58 (4 O, was 5 O) 2.13 0.04 0.55", "Ga 43 (4 O) 2.29 0.54 0.40", "O 152 (InGa2) 2.56 -0.01 0.45", "Ga 55 (4 O, was 5 O) 2.65 -0.18 -0.05", "O 87 (InGa2) 2.68 0.09 0.18", "O 174 (InGa2) 2.87 0.44 0.94", "O 94 (InGa2) 2.88 0.05 0.29", "O 176 (InGa3, was InGa2) 3.06 1.06 1.10", "O 173 (InGa2, was InGa3) 3.32 -0.21 -0.33", "O 110 (InGa2) 3.68 0.25 0.71", "O 115 (Ga3) 3.75 -0.20 -0.14", "O 133 (InGa2) 3.76 -0.25 -0.45", "Ga 25 (5 O, was 4 O) 3.80 0.14 -0.25", "Ga 16 (4 O) 3.85 0.28 0.50", "In 2 (6 O) 3.85 0.37 0.56", "Ga 33 (4 O) 3.88 -0.35 -0.04", "O 98 (InGa3, was InGa2) 3.89 0.16 0.21", "O 109 (InGa2) 3.91 -0.04 0.53", "In 10 (6 O) 3.92 -0.20 0.46", "O 83 (In2Ga2) 3.94 -0.01 0.59", "Ga 52 (4 O) 3.96 0.47 0.34"]}, "initial-state_shifts_in_r²SCAN_of_the_cell's_107_O": {"mean_change_from_the_perfect_film_of_the_14_within_4_Å_eV": 0.43, "greatest_eV": {"here": 1.06, "at_the_same_sites_in_the_perfect_film": 1.01}, "number_over_+0.8_eV": {"here": 7, "at_the_same_sites_in_the_perfect_film": 3}}, "rough_addition_to_the_shifts_beside_the_defect_if_it_were_alone,_with_no_background_or_free_carriers,_as_a_point_charge_in_the_film's_calculated_static_permittivity_eV": 0.43, "mean_seconds_for_one_hole_on_16_vCPUs,_with_the_last_two_starting_from_r²SCAN's_orbitals": {"the start in PBEsol": 234, "r²SCAN": 360, "LAK": 402, "HSE06": 2347}, "run_times": ["r²SCAN ground state, with core levels and field gradients, in VASP, 2 runs (179 to 180 atoms): 419 to 686 s each on 16 vCPUs (AMD EPYC, Intel Xeon).", "single points with a core hole in r²SCAN, then LAK, then HSE06, in VASP, 2 runs (179 atoms): 3,109 to 3,581 s each on 16 vCPUs (AMD EPYC, Intel Xeon).", "LAK ground state, with core levels and field gradients, in VASP (179 atoms): 736 s on 16 vCPUs (AMD EPYC).", "HSE06 ground state, with core levels and field gradients, in VASP (179 atoms): 4,838 s on 16 vCPUs (AMD EPYC)."]}